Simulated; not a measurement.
{"formula": "Zr2CoNi6", "space_group": "C2/m", "property": "magnetic moments under pressure", "method": {"name": "r²SCAN, from cells of slightly less and more volume with the shape and atoms relaxed, at 0 K", "program": "dft", "known_error": "In our tests of r²SCAN on three strongly magnetic metals, the net moment's fall with pressure was within 12% of the measured one in two of them, but three times too small in YFe₂, and in 29 crystals whose d ln m/d ln V was 1 or more, another meta-GGA found no magnetic order in half, and typically differed by a factor of two in the rest."}, "notes": ["The remaining notes are on the crystal's structure and ground state.", "r²SCAN puts the magnetic metals Cr, Fe and Co too low in energy beside many of their compounds, so one that has been made can seem unstable, most of all where that element is among its competing phases.", "r²SCAN can give a metal moments that are too large, or that the real one lacks, and can choose the wrong order."], "caution": "The crystal's structure or ground state is in some doubt; see the notes after the results.", "values": {"log_moment_slope_with_log_volume": 2.32, "hydrostatic_bulk_modulus_GPa": 187}, "structure": {"cell": {"a": 4.673, "b": 8.105, "c": 6.265, "beta": 105.39}, "sites": [["Zr", "4i", 0.3964, 0, 0.7274], ["Co", "2a", 0, 0, 0], ["Ni", "4e", 0.25, 0.25, 0], ["Ni", "8j", 0.1204, 0.1668, 0.3438]], "relaxed_in": "r²SCAN", "starting_structure": "a calculated one, made by putting other elements into a structure from the Materials Project or the Crystallography Open Database and relaxing it with the learned potential PET-OMat"}, "ground_state": {"method": "r²SCAN", "program": "dft", "energy_above_hull_meV_per_atom": 35, "magnetic_order": "ferromagnetic", "kind_of_order_is_decided_in_this_method": false}, "notes_on_the_results": {"notes": ["With 2% less and more volume (steps of 0.02 in ln V), and the shape and atoms relaxed, in the same magnetic order, the pressure changes by +3.92 and −3.58 GPa, which is a bulk modulus of 187 GPa. Each 1% of volume changes a by 0.35%, b by 0.29% and c by 0.37%, and the angles too.", "The integral of the spin density's size, which is 0.41 μB per atom, changes by −4.69% when squeezed and by +4.59% when stretched, so d ln m/d ln V is 2.32. The net moment changes by −0.090 and +0.089 μB per formula unit.", "The remaining notes are on the crystal's structure and ground state.", "The magnetic order is undecided, since the lowest states are too close to rank with confidence."]}, "run_times": {"this_property": ["r²SCAN relaxation in a fixed cell, 7 runs (9 atoms, 756 k-points, spin-polarised): from 33 s (3 steps) to 87 s (4 steps) on 16 vCPUs, summing to 7.6 min."]}}